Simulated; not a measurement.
{"formula": "CeO2", "space_group": "Fm-3m", "property": "the electronic and static permittivities, Born charges and optical vibrations at Γ", "method": {"name": "the dielectric response, starting from the crystal as relaxed in HSE06", "program": "our DFT code", "run_in": "HSE06", "as_run": ["Our DFT code calculated the response to a field and the vibrations at Γ by perturbation theory in HSE06, for the relaxed crystal."], "by_quantity": ["birefringence: HSE06, of the electrons alone, at long wavelengths; in size", "refractive index: HSE06, of the electrons alone, at long wavelengths"], "in_general": "Perturbation theory gives the electronic permittivity and, except in most magnets, the Born charges. Where it can't take the ground state's functional, another stands in. Harmonic vibrations give the ions' part. Against measurements, r²SCAN's electronic permittivity was typically 5% off (HSE06's 2%), at worst 31% high or 66% low, and the top frequency 3%. Across 120 crystals, r²SCAN's static permittivity was typically 4% off below 20, and 21% above. Our DFT code gives the electrons' response and force constants. A repeat uses VASP. Our own scripts take slopes where runs give only forces or Berry phases, impose symmetry and sum rules, find the modes, and apply Gonze and Lee's formulas."}, "notes": ["Our DFT code calculated the response to a field and the vibrations at Γ by perturbation theory in HSE06, for the relaxed crystal."], "structure": {"cell": {"a": 5.394}, "sites": [["Ce", "4a", 0, 0, 0], ["O", "8c", 0.25, 0.25, 0.25]], "relaxed_in": "HSE06", "starting_structure": "a measured one from the Crystallography Open Database"}, "values": {"electronic_permittivity": 5.69, "static_permittivity": 27.8, "refractive_index": 2.386, "birefringence": 0, "lowest_optical_vibration_at_Γ_in_cm⁻¹": 266, "highest_vibration_at_Γ_without_the_longitudinal_shift_in_cm⁻¹": 451, "highest_vibration_at_Γ_with_the_longitudinal_shift_in_cm⁻¹": 587}, "notes_on_the_results": {"notes": ["Electronic permittivity ε∞, with the ions held: 5.69. Well below the gap and above the vibrations, the mean gives a refractive index of 2.386.", "Born charges in e, as means over directions: Ce +5.69, O −2.85.", "Static permittivity, with the ions free and the cell held: 27.8. The ions' part comes from the vibration at 266 cm⁻¹, whose kinetic energy is 81% O and 19% Ce.", "Optical vibrations at Γ, without the longitudinal shift, in cm⁻¹: 266* (×3), 451 (×3). Those marked * are infrared-active. The lowest one's kinetic energy is 81% O and 19% Ce, and the highest one's 100% O. With the field that a long polar wave brings, the highest frequency in any direction is 587 cm⁻¹, and that vibration's kinetic energy is 81% O and 19% Ce."]}, "run_times": {"this_calculation": ["Our DFT code, HSE06 DFPT Γ-point phonons with their ground state (3 atoms, 7×7×7 k-mesh): 42 s on 16 vCPUs (Intel Xeon).", "Our DFT code, HSE06 single point (3 atoms, 5×5×5 k-mesh): 24 s on 16 vCPUs (Intel Xeon).", "Our DFT code, HSE06 DFPT permittivity and Born charges with their ground state (3 atoms, 5×5×5 k-mesh): 12 s on 16 vCPUs (Intel Xeon).", "Together these used 21 vCPU-minutes."]}}